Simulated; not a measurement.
{"formula": "LaGeF", "space_group": "Cmcm", "property": "relaxed structure and formation energy", "method": {"name": "r²SCAN", "program": "dft", "known_error": "On oxides and halides in our tests, it missed measured formation enthalpies by 0.07 eV per atom and volumes by 1% on average. Its competing phases and elements may have used any of our builds. Put on one zero, their energies agreed within 0.13 meV per atom in nine of ten, but about one magnetic run in fifty ended in another state."}, "notes": ["A learned potential took the relaxation's first steps, and DFT finished it. No distortion of lower symmetry was looked for, except any that an order of spins or orbitals brings, so the crystal may be unstable against one.", "The hull is built from a list of measured and predicted phases of these elements, in the same method. Most of those were relaxed by a learned potential and then loosely by DFT, which in a few left the potential's cell as it was.", "The states at the Fermi level are averaged over about 0.1 eV.", "The formation energy is relative to double hcp La, diamond Ge and F₂ molecules.", "Our list of phases has no other structure of this formula, so none was compared."], "caution": "Some of these results are doubtful; see the notes after them.", "values": {"formation_energy_eV_per_atom": -2.507, "energy_above_hull_meV_per_atom": 0, "cohesive_energy_eV_per_atom": 5.4, "band_gap_eV": 0.0, "states_at_fermi_level_per_eV_per_atom": 0.2, "unenhanced_sommerfeld_coefficient_mJ_per_K2_per_mol_of_atoms": 0.46, "density_g_per_cm3": 6.43, "volume_Å3_per_atom": 19.85, "magnetic_order": "none", "dimensions_of_bonding": 3, "is_polar": false, "nearest_neighbours_Å": {"Ge–Ge": 2.48, "La–F": 2.59}, "neighbours": {"La": "4 F (2 at 2.59 and 2 at 2.60 Å), 6 Ge (4 at 3.15 and 2 at 3.40 Å) and 2 La at 4.02 Å", "Ge": "2 Ge at 2.48 Å (108° apart) and 6 La (4 at 3.15 and 2 at 3.40 Å)", "F": "4 La (2 at 2.59 and 2 at 2.60 Å) [FLa₄ tetrahedron, angles 101 to 112°]"}, "lowest_mixture_of_other_formulas": [{"formula": "LaF3", "space_group": "P-3c1", "share_of_atoms": 0.444, "formation_energy_eV_per_atom": -4.508, "structure_is_from": "the Materials Project"}, {"formula": "La3Ge5", "space_group": "Fdd2", "share_of_atoms": 0.444, "formation_energy_eV_per_atom": -0.855, "structure_is_from": "the Materials Project"}, {"formula": "LaGe", "space_group": "Cmcm", "share_of_atoms": 0.111, "formation_energy_eV_per_atom": -0.942, "structure_is_from": "the Materials Project"}], "energy_above_that_mixture_meV_per_atom": -19}, "structure": {"cell": {"a": 4.202, "b": 14.097, "c": 4.021}, "sites": [["La", "4c", 0, 0.1379, 0.25], ["Ge", "4c", 0, 0.4485, 0.25], ["F", "4c", 0, 0.745, 0.25]], "relaxed_in": "r²SCAN", "before_relaxation": {"source": "a calculated one from the Alexandria database", "space_group": "Cmcm", "cell": {"a": 4.201, "b": 14.183, "c": 4.045}, "sites": [["La", "4c", 0, 0.1373, 0.25], ["Ge", "4c", 0, 0.4478, 0.25], ["F", "4c", 0, 0.7455, 0.25]]}}, "notes_on_the_results": {"notes": ["Through its 4 F, La shares edges with 4 La, and corners with 4 La (La–F–La 101 to 109°). That count leaves out Ge.", "No lower state came from starting with parallel spins.", "It has no gap, as the valence and conduction bands overlap, by at least 0.33 eV.", "Its bands, in r²SCAN, touch or overlap only slightly, and that functional can close a real gap."]}, "run_times": {"relaxation_and_ground_state": ["The learned potential PET-MAD, first guess at the structure, which DFT may not use (6 atoms): 13 s on 4 vCPUs (AMD EPYC).", "r²SCAN single point, 5 runs (6 atoms): from 9 s (280 k-points, light settings) to 20 s (792 k-points) on 4 vCPUs (AMD EPYC), summing to 68 s.", "r²SCAN relaxation (6 atoms, 336 k-points, 7 steps): 23 s on 4 vCPUs (AMD EPYC).", "r²SCAN relaxation (6 atoms, 792 k-points, 4 steps): 10 s on 16 vCPUs (AMD EPYC).", "r²SCAN single point with band energies, 2 runs (6 atoms, 400 k-points): 8 s (bands at 302 k-points) and 13 s (bands at 1,035 k-points) on 16 vCPUs (AMD EPYC).", "r²SCAN single point with band energies, 2 runs (6 atoms, 400 k-points): 11 s (bands at 15 k-points) and 13 s (bands at 41 k-points) on 4 vCPUs (AMD EPYC).", "Together these used 17 vCPU-minutes."]}}